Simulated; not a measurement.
{"material": "amorphous SiO₂/largely crystalline HfO₂ with an oxide layer of 50% Tm and 50% Y", "family": "dipole layers between amorphous silica and largely crystalline hafnia", "design": {"dopant": "Y", "codopant": "Tm", "share": 50}, "added_cations_1e14_per_cm2": {"Tm": 3.63, "Y": 3.63}, "method": "Learned potentials made this structure. NEP89 quenched the two films, and PET-MAD relaxed them, and then, with every mass set to 25 u, melted the middle of the stack at 5000 K, held it at 3200 K for 4.5 ps, cooled it to 1400 K in 9 ps and then to 100 K, and relaxed it. r²SCAN in our DFT code at 500 eV (PAW, Γ point, dipole correction) then relaxed it for up to 12 steps, towards 0.12 eV/Å. Atoms tagged 0 stayed where the potentials put them, and those tagged 2 moved as one body. The undoped stacks' and crystalline oxides' values were calculated beforehand in our DFT code, with the same PAW files. A threshold shift is the vacuum step of a blank, which is the same stack with a layer of HfO₂, less this stack's. The learned potential is poor for open 4f shells, so it melted Lu in place of Tm, and only the DFT relaxation tells the two apart. There Tm is trivalent, with its 4f electrons held in the core, so their levels are left out of the gap.", "check_against_measurements": "This method missed its check: for six elements, differences between mean shifts were 0.32 V off, where 0.25 was allowed and predicting no change gives 0.44. That supports a large change's direction, and not its size. The other quantities are unchecked. No measured shift was compared for Tm. Measured with Y alone, in other stacks: −0.14 V for 0.1 nm of its oxide, and −0.22 V for 0.7 nm (Zheng et al., IEEE Transactions on Electron Devices, 2022).", "limits": "There is no silicon channel, gate metal or fixed charge, and the layer was put at the interface by hand. The potentials have no explicit long-range electrostatics. PET-MAD's energies favour large dipoles more than r²SCAN's do, so it probably exaggerates differences between layers. The slab's free faces can set its gap. The melt's height is fixed by an assumed volume for each oxide, which the added thickness mostly repeats.", "note": "This is one small glass. Its step scatters from glass to glass by 0.6 to 1.2 V, depending on the layer, so only the mean of many is a prediction. A state's shares are as our DFT code divides it among the atoms, and another division would give other shares.", "caution": "Some of these results are doubtful; see the notes after them.", "zero_of_the_shifts": "The blank only adds HfO₂ to HfO₂, which should shift nothing, yet its vacuum step lies 0.26 ± 0.05 V from that of the stack with no layer, for an unknown cause. So the zero of these shifts is unsure by about that much, and those from the blank were mostly more negative than the measured ones.", "threshold_shift_of_all_cells_V": {"mean": -0.305, "standard_error": 0.077, "cells": 127, "mean_from_the_stack_with_no_layer": -0.043}, "r2SCAN": {"vacuum_step_hafnia_less_silica_eV": -1.262, "slab_gap_eV": 3.933, "highest_filled_state_shares": {"O": 0.96, "Si": 0.0, "Hf": 0.04, "Tm": 0.0, "Y": 0.0}, "lowest_empty_state_shares": {"O": 0.45, "Si": 0.01, "Hf": 0.5, "Tm": 0.01, "Y": 0.04}, "threshold_shift_V": -0.382, "largest_force_left_eV_per_angstrom": 0.1, "dopants": {"Tm": {"effective_coordination_number": 5.58, "oxygen_bond_angstrom": 2.237, "share_of_its_oxygens_on_Si": 0.47, "share_of_its_oxygens_on_Hf": 0.58}, "Y": {"effective_coordination_number": 5.52, "oxygen_bond_angstrom": 2.303, "share_of_its_oxygens_on_Si": 0.52, "share_of_its_oxygens_on_Hf": 0.57}}, "Si_O_Si_bridges": 40, "oxygens_on_one_Si": 16, "O_O_bonds": 0}, "structure_from_the_learned_potentials": {"cell_angstrom": [10.5, 10.5, 29.0], "elements": "O O O O O O Si Si Si O O O Si O Si Si Si Si O O O O O Si O O O Si O O Si O O O Si O O O Si O O Si O O O O O Si Si O Si O O O O O Si O O Si O Si O Si Si Si O O Si O O O O Hf Hf O Hf Hf O O Hf O O O Hf O O O O O O O Hf O Hf O O O O O Hf Hf O O O Hf Hf Hf O Hf O Hf O O O Hf O Hf O O O O O Hf O O O O O Hf O O Hf O Hf O O O Hf O O Hf Hf O O O O Tm Y Tm Y O Y Tm O O Y O O O Tm O O O", "tags": "11001100000011010001100001110101101101101100000100001011100001010101011112222112122221212122212121222122211211112112121221211112221211111111221211111111111111111111", "positions_angstrom": [[0.01, 5.551, 12.47], [3.33, 5.188, 10.554], [2.245, 6.961, 5.934], [9.739, 0.756, 5.147], [0.09, 1.382, 10.74], [6.285, 10.374, 10.619], [4.377, 3.445, 6.715], [8.325, 4.834, 6.495], [2.793, 5.748, 6.862], [3.972, 4.904, 6.083], [1.731, 2.239, 8.785], [9.006, 8.667, 5.475], [6.439, 0.548, 12.104], [3.92, 9.045, 12.887], [6.05, 4.673, 8.723], [8.801, 9.463, 13.121], [5.438, 9.182, 6.551], [8.047, 7.608, 6.272], [8.058, 1.578, 6.918], [2.27, 2.41, 11.561], [3.824, 7.709, 10.594], [2.16, 9.079, 7.684], [0.265, 2.458, 6.724], [9.608, 6.411, 8.506], [4.755, 3.789, 8.275], [6.817, 3.853, 9.904], [4.909, 6.53, 12.677], [0.169, 10.274, 11.068], [3.973, 8.956, 5.876], [8.894, 3.81, 11.457], [6.451, 1.424, 6.795], [7.11, 2.023, 11.871], [4.388, 4.028, 13.413], [10.213, 9.863, 7.354], [9.999, 4.915, 11.088], [0.711, 4.041, 10.441], [1.187, 9.284, 5.276], [5.571, 6.069, 9.366], [6.736, 8.757, 16.819], [9.506, 5.06, 7.608], [9.439, 6.026, 10.061], [5.504, 5.206, 13.376], [5.422, 9.258, 8.194], [1.712, 4.614, 7.334], [3.032, 2.526, 6.601], [6.487, 8.022, 6.145], [5.645, 2.652, 6.083], [3.973, 6.35, 9.667], [9.346, 2.083, 6.057], [3.34, 6.514, 8.174], [2.411, 8.58, 6.148], [6.914, 4.845, 7.342], [7.303, 10.081, 13.114], [8.411, 7.38, 7.881], [0.645, 9.493, 9.777], [9.259, 9.676, 11.542], [1.237, 2.484, 10.307], [0.404, 7.352, 8.277], [8.251, 6.157, 5.558], [1.647, 2.975, 7.356], [6.047, 0.08, 5.992], [3.754, 7.593, 12.227], [5.942, 1.275, 8.328], [7.312, 3.527, 11.388], [10.173, 9.781, 5.733], [5.341, 0.041, 9.249], [8.738, 3.546, 5.574], [3.895, 0.341, 9.857], [0.667, 8.96, 8.298], [6.818, 4.653, 12.512], [2.347, 6.953, 12.788], [5.072, 0.82, 12.924], [2.127, 9.468, 20.19], [2.06, 4.409, 22.321], [9.057, 4.403, 22.327], [0.308, 0.268, 22.029], [0.313, 6.993, 23.422], [6.402, 1.678, 17.186], [5.715, 9.522, 20.214], [7.311, 5.518, 22.042], [0.343, 8.889, 19.662], [7.311, 0.269, 22.036], [5.562, 5.849, 23.853], [0.292, 2.99, 21.838], [3.809, 1.74, 23.422], [8.654, 5.274, 16.135], [2.058, 0.6, 23.839], [9.029, 4.357, 20.233], [5.557, 3.037, 23.806], [3.107, 10.096, 17.36], [2.068, 8.293, 23.785], [3.827, 8.242, 21.834], [0.304, 1.741, 23.421], [1.849, 3.852, 14.472], [3.818, 6.995, 23.421], [4.005, 4.786, 15.92], [9.064, 8.29, 23.799], [8.142, 6.563, 19.064], [2.064, 5.853, 23.845], [2.052, 3.04, 23.788], [5.563, 9.655, 22.317], [1.874, 8.421, 16.93], [9.06, 0.595, 23.847], [3.812, 0.269, 22.027], [5.568, 8.291, 23.797], [7.201, 4.63, 19.247], [3.617, 2.89, 15.086], [5.563, 4.404, 22.33], [0.043, 1.945, 18.81], [3.832, 3.067, 19.759], [0.178, 1.853, 16.171], [1.498, 1.23, 17.648], [5.554, 0.594, 23.845], [0.546, 7.316, 18.532], [3.212, 6.934, 17.088], [7.307, 1.741, 23.429], [6.882, 10.284, 17.314], [9.059, 9.654, 22.32], [2.695, 1.233, 14.266], [9.066, 5.847, 23.851], [3.817, 2.99, 21.841], [9.07, 7.886, 13.508], [3.815, 5.517, 22.037], [9.132, 3.221, 16.365], [7.63, 2.186, 15.741], [5.115, 1.784, 18.838], [4.919, 1.504, 15.841], [9.05, 3.038, 23.805], [7.305, 2.988, 21.844], [2.061, 9.659, 22.314], [8.224, 8.1, 16.682], [0.309, 5.516, 22.036], [5.137, 6.323, 16.473], [0.59, 9.818, 17.869], [0.251, 3.655, 19.612], [7.732, 3.092, 18.112], [6.25, 5.708, 14.729], [6.032, 7.952, 18.071], [9.442, 6.637, 17.331], [8.909, 9.372, 20.069], [0.307, 8.24, 21.836], [7.315, 6.995, 23.428], [7.231, 8.326, 19.753], [7.317, 8.239, 21.839], [0.532, 7.002, 15.91], [1.318, 9.98, 12.186], [9.909, 10.271, 14.0], [4.164, 10.102, 14.837], [2.335, 4.693, 12.346], [0.849, 8.283, 13.684], [8.645, 5.518, 13.957], [9.544, 3.556, 14.404], [1.878, 5.056, 16.419], [3.293, 0.44, 11.815], [2.603, 1.527, 19.425], [5.476, 4.279, 20.198], [0.479, 1.807, 14.063], [6.056, 5.248, 17.746], [2.204, 9.022, 15.095], [2.15, 4.233, 20.077], [3.95, 10.334, 19.331], [0.053, 4.609, 17.77], [5.627, 8.464, 15.657], [2.608, 2.864, 16.976]]}, "structure_after_r2SCAN": {"cell_angstrom": [10.5, 10.5, 29.0], "elements": "O O O O O O Si Si Si O O O Si O Si Si Si Si O O O O O Si O O O Si O O Si O O O Si O O O Si O O Si O O O O O Si Si O Si O O O O O Si O O Si O Si O Si Si Si O O Si O O O O Hf Hf O Hf Hf O O Hf O O O Hf O O O O O O O Hf O Hf O O O O O Hf Hf O O O Hf Hf Hf O Hf O Hf O O O Hf O Hf O O O O O Hf O O O O O Hf O O Hf O Hf O O O Hf O O Hf Hf O O O O Tm Y Tm Y O Y Tm O O Y O O O Tm O O O", "tags": "11001100000011010001100001110101101101101100000100001011100001010101011112222112122221212122212121222122211211112112121221211112221211111111221211111111111111111111", "positions_angstrom": [[0.12, 5.572, 12.385], [3.297, 5.185, 10.548], [2.245, 6.961, 5.934], [9.739, 0.756, 5.147], [-0.067, 1.435, 10.572], [6.312, 10.347, 10.56], [4.377, 3.445, 6.715], [8.325, 4.834, 6.495], [2.793, 5.748, 6.862], [3.972, 4.904, 6.083], [1.731, 2.239, 8.785], [9.006, 8.667, 5.475], [6.484, 0.544, 12.022], [3.933, 9.142, 12.749], [6.05, 4.673, 8.723], [8.758, 9.354, 13.022], [5.438, 9.182, 6.551], [8.047, 7.608, 6.272], [8.058, 1.578, 6.918], [2.055, 2.487, 11.572], [3.818, 7.728, 10.517], [2.16, 9.079, 7.684], [0.265, 2.458, 6.724], [9.608, 6.411, 8.506], [4.755, 3.789, 8.275], [6.902, 3.807, 9.809], [4.908, 6.6, 12.612], [0.113, 10.354, 10.988], [3.973, 8.956, 5.876], [8.89, 3.942, 11.531], [6.451, 1.424, 6.795], [7.238, 1.987, 11.775], [4.407, 4.08, 13.354], [10.213, 9.863, 7.354], [10.016, 4.975, 11.022], [0.589, 4.08, 10.222], [1.187, 9.284, 5.276], [5.566, 6.037, 9.412], [6.874, 8.783, 16.548], [9.506, 5.06, 7.608], [9.39, 6.1, 10.066], [5.516, 5.257, 13.246], [5.422, 9.258, 8.194], [1.712, 4.614, 7.334], [3.032, 2.526, 6.601], [6.487, 8.022, 6.145], [5.645, 2.652, 6.083], [3.961, 6.336, 9.661], [9.346, 2.083, 6.057], [3.34, 6.514, 8.174], [2.411, 8.58, 6.148], [6.914, 4.845, 7.342], [7.293, 10.045, 13.036], [8.411, 7.38, 7.881], [0.683, 9.497, 9.781], [9.244, 9.678, 11.467], [1.11, 2.533, 10.244], [0.404, 7.352, 8.277], [8.251, 6.157, 5.558], [1.647, 2.975, 7.356], [6.047, 0.08, 5.992], [3.758, 7.671, 12.144], [5.942, 1.275, 8.328], [7.348, 3.502, 11.306], [10.173, 9.781, 5.733], [5.342, 0.041, 9.229], [8.738, 3.546, 5.574], [3.906, 0.388, 9.828], [0.667, 8.96, 8.298], [6.748, 4.621, 12.362], [2.369, 7.022, 12.712], [5.129, 0.904, 12.814], [2.202, 9.407, 19.832], [2.147, 4.392, 21.949], [9.144, 4.386, 21.955], [0.395, 0.25, 21.657], [0.4, 6.975, 23.05], [6.623, 1.601, 17.019], [5.799, 9.491, 19.877], [7.398, 5.501, 21.67], [0.429, 8.784, 19.363], [7.398, 0.252, 21.664], [5.649, 5.832, 23.481], [0.379, 2.972, 21.466], [3.896, 1.722, 23.05], [8.773, 5.165, 15.887], [2.145, 0.582, 23.467], [9.137, 4.372, 19.884], [5.644, 3.02, 23.435], [3.217, 10.178, 17.064], [2.155, 8.275, 23.413], [3.914, 8.224, 21.462], [0.391, 1.724, 23.049], [1.974, 4.033, 14.535], [3.905, 6.978, 23.05], [4.148, 4.837, 15.878], [9.15, 8.273, 23.427], [8.289, 6.61, 18.773], [2.151, 5.836, 23.473], [2.138, 3.022, 23.416], [5.65, 9.637, 21.946], [1.962, 8.507, 16.659], [9.146, 0.577, 23.475], [3.899, 0.252, 21.655], [5.655, 8.274, 23.425], [7.277, 4.649, 18.988], [3.709, 2.994, 15.048], [5.65, 4.386, 21.958], [0.007, 2.0, 18.384], [3.857, 3.089, 19.218], [0.529, 1.847, 15.896], [1.602, 1.204, 17.463], [5.641, 0.577, 23.473], [0.69, 7.274, 18.161], [3.353, 7.091, 16.806], [7.394, 1.724, 23.057], [7.065, 10.179, 17.348], [9.146, 9.636, 21.948], [2.818, 1.364, 14.129], [9.153, 5.83, 23.479], [3.904, 2.973, 21.469], [8.984, 7.757, 13.31], [3.902, 5.499, 21.665], [9.383, 3.096, 16.191], [8.062, 1.765, 15.703], [5.191, 1.691, 18.585], [5.13, 1.623, 15.671], [9.137, 3.02, 23.433], [7.392, 2.97, 21.472], [2.148, 9.641, 21.942], [8.331, 8.077, 16.365], [0.396, 5.498, 21.664], [5.287, 6.414, 16.269], [0.681, 9.843, 17.631], [0.345, 3.627, 19.332], [7.772, 3.118, 17.834], [6.34, 5.738, 14.557], [6.131, 7.891, 17.728], [9.513, 6.581, 17.043], [9.041, 9.404, 19.737], [0.394, 8.223, 21.464], [7.402, 6.977, 23.057], [7.354, 8.405, 19.37], [7.404, 8.222, 21.467], [0.623, 7.044, 15.609], [1.241, 10.276, 12.153], [9.884, 10.071, 13.952], [4.222, 10.2, 14.707], [2.331, 4.747, 12.385], [0.752, 8.153, 13.646], [8.679, 5.35, 13.75], [9.645, 3.375, 14.204], [2.037, 5.202, 16.402], [3.288, 0.577, 11.773], [2.613, 1.512, 19.265], [5.507, 4.265, 19.821], [0.556, 1.574, 13.805], [6.252, 5.31, 17.467], [2.185, 9.16, 14.849], [2.218, 4.287, 19.73], [4.035, 10.342, 19.101], [0.14, 4.626, 17.51], [5.757, 8.641, 15.387], [2.863, 2.975, 17.109]]}, "notes_on_the_results": {"known_limit": "Where our DFT code holds a lanthanide's 4f shell in the core, it uses pslibrary's PAW files with an added f projector. That projector was set by agreement with VASP, so a repeat in VASP isn't wholly independent. "}, "run_times": ["melt and quench of 2 cells with the learned potential PET-MAD, 64 runs (164 atoms): 2,358 to 5,002 s each on 4 vCPUs (AMD EPYC, Intel Xeon).", "r²SCAN relaxation in our DFT code, 128 runs (164 atoms): 153 to 1,364 s each on 16 vCPUs (AMD EPYC, Intel Xeon).", "HSE06 single point in our DFT code, 4 runs (164 atoms): 832 to 1,126 s each on 16 vCPUs (AMD EPYC, Intel Xeon)."]}